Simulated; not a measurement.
{"formula": "BaCaMnS3", "space_group": "Pnma", "property": "Bader charges", "method": {"name": "r²SCAN, with Bader's analysis of the density", "program": "our DFT code", "known_error": "In our tests on over 100 crystals, our DFT code's and VASP's mean charges of an element differed by 0.01 e in the median, and by about 0.3 e at most, in perchlorates, where our DFT code's match a calculation with all the electrons."}, "notes": ["Sites are numbered by element in the order of the structure's list, and are given only where an element's atoms differ by 0.05 e or more.", "A Bader charge is not an oxidation state: in a salt it's usually smaller, and in an alloy it also counts how the atoms share the space.", "Our own script averages the atoms' charges, and gives any maximum of the density on a bond between two like atoms of a non-metal or metalloid to those atoms.", "The remaining notes are on the crystal's structure and ground state.", "r²SCAN can choose the wrong magnetic order, or give one to a crystal that really has none."], "caution": "The crystal's structure or ground state is in some doubt; see the notes after the results.", "structure": {"cell": {"a": 8.547, "b": 4.029, "c": 17.048}, "sites": [["Ba", "4c", 0.2361, 0.25, 0.0406], ["Ca", "4c", 0.0755, 0.25, 0.7782], ["Mn", "4c", 0.1291, 0.25, 0.3619], ["S", "4c", 0.0061, 0.25, 0.6052], ["S", "4c", 0.1852, 0.25, 0.227], ["S", "4c", 0.3835, 0.25, 0.4141]], "relaxed_in": "r²SCAN", "starting_structure": "a calculated one from the Open Quantum Materials Database"}, "values": {"mean_charges_e": {"Ba": 1.47, "Ca": 1.56, "Mn": 1.12, "S": -1.38}, "charges_of_unlike_sites_e": {"S1": -1.35, "S2": -1.42, "S3": -1.38}, "mean_basin_volumes_Å3": {"Ba": 26.3, "Ca": 14.3, "Mn": 13.1, "S": 31.0}}, "ground_state": {"method": "r²SCAN", "program": "our DFT code", "energy_above_hull_meV_per_atom": 69, "magnetic_order": "antiferromagnetic"}, "notes_on_the_results": {"notes": ["The remaining notes are on the crystal's structure and ground state.", "Without a U, the gap in r²SCAN of a compound with moments on an open d shell can be several times too narrow."]}, "run_times": {"this_property": ["Our DFT code, r²SCAN single point with Bader charges (48 atoms, 48 k-points, spin-polarised): 96 s on 16 vCPUs (AMD EPYC)."]}}